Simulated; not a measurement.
{"formula": "VO(AsO4)", "space_group": "Pnma", "property": "vacancy", "of": {"defect": "V vacancy", "charge": 0}, "method": {"name": "r²SCAN supercell, relaxed in a fixed cell", "program": "dft", "known_error": "In 25 pure metals the vacancy's energy was 0.3 eV from the measured one on average and up to 1.1 eV off, and five vacancies other than O's in compounds with a gap were 0.2 to 1.1 eV too low; no alloy or metallic compound was checked, and of magnetic compounds only two oxides, whose O vacancies were 0.3 and 0.9 eV too high."}, "notes": ["Only the neutral defect was calculated, though in a crystal with a gap a charged one may cost less.", "The remaining notes are on the crystal's structure and ground state.", "In our tests on thirteen oxides of pentavalent V, the gap in r²SCAN was from 13% narrower than the measured one to 30% wider, and more often wider."], "values": {"formation_energy_with_its_atom_put_in_its_element_eV": null, "element_as": null, "change_of_net_moment_muB": null}, "structure": {"cell": {"a": 7.812, "b": 6.337, "c": 7.328}, "sites": [["V", "4c", 0.1714, 0.25, 0.2364], ["As", "4c", 0.3805, 0.25, 0.6184], ["O", "4c", 0.0632, 0.25, 0.0027], ["O", "4c", 0.2016, 0.25, 0.4871], ["O", "4c", 0.3627, 0.25, 0.1696], ["O", "8d", 0.1207, 0.5401, 0.2572]], "relaxed_in": "r²SCAN", "starting_structure": "a calculated one from the Materials Cloud three-dimensional crystals database, as copied in the data set Massive Atomic Diversity"}, "ground_state": {"method": "r²SCAN", "program": "dft", "energy_above_hull_meV_per_atom": 0, "magnetic_order": "none"}, "notes_on_the_results": {"notes": ["Its energy isn't settled. Of the 65 atoms over 5.1 Å away, it moves 1 by more than the 0.5 Å that is allowed. The largest such move is O's 0.62 Å, so the supercell may be too small for it, or the crystal unstable. In a supercell of 112 atoms that repeats every 12.4 Å, the calculation gave 12.71 eV for the vacancy, against bcc V (space group Im-3m). The vacancy is set against the supercell relaxed without it, which lies 0.03 eV under the undistorted crystal. The cell's net moment changed by 1.00 μB. A lone vacancy's energy in this crystal may be very different, so nothing here counts as a value. A learned potential (PET-OMat) gave DFT its first guess. Ten further starting structures for DFT had a new bond or two between the vacancy's anions, or one anion moved into the empty site. Those gave no clearly lower form."]}, "run_times": {"this_property": ["The learned potential PET-OMat, relaxations of a supercell with a vacancy (111 atoms, 1 defect position): 6.8 min on 16 vCPUs (AMD EPYC).", "r²SCAN relaxation in a fixed cell, 25 runs (4 k-points): from 60 s (111 atoms, 11 steps) to 3.4 min (111 atoms, 26 steps) on 16 vCPUs (AMD EPYC), summing to 48 min.", "r²SCAN single point, 28 runs: from 31 s (111 atoms, 4 k-points, spin-polarised) to 3.4 min (111 atoms, 16 k-points, spin-polarised) on 16 vCPUs (AMD EPYC), summing to 30 min.", "r²SCAN single point, 2 runs (28 atoms): 11 s (16 k-points) and 19 s (64 k-points) on 4 vCPUs (AMD EPYC).", "Together these used 23 vCPU-hours.", "Its runs, timed or not, include those on the perfect crystal, but not any shared ones behind its element's energy."]}}